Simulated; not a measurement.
{"formula": "ScF3", "space_group": "Pm-3m", "property": "the elastic constants, and the bulk, shear and Young's moduli", "method": {"name": "small strains, starting from the crystal as relaxed in vdW-DF2", "program": "VASP 6.6.1", "run_in": "vdW-DF2", "as_run": ["VASP strained the relaxed crystal, in vdW-DF2."], "in_general": "The cell is strained slightly along each independent direction, its atoms are relaxed, and the elastic constants are read from the stresses, in the ground state's own method and magnetic order. The moduli are Hill's means for a dense polycrystal at 0 K. They say how a perfect crystal gives at first, and nothing of when it yields or breaks. Our DFT code, VASP or ABINIT gives the forces and stresses, and our own scripts fit the constants to them. Outside our DFT code they also relax the atoms, and they correct VASP's stress for its cutoff."}, "notes": ["VASP strained the relaxed crystal, in vdW-DF2."], "caution": "Some of these results are doubtful; see the notes after them.", "structure": {"cell": {"a": 4.094}, "sites": [["Sc", "1a", 0, 0, 0], ["F", "3d", 0.5, 0, 0]], "relaxed_in": "vdW-DF2", "starting_structure": "a measured one from the Crystallography Open Database"}, "values": {"bulk_modulus_in_GPa": 88, "shear_modulus_in_GPa": 41, "Young's_modulus_in_GPa": 105}, "notes_on_the_results": {"notes": ["Elastic constants in GPa (atoms relaxed under strains of about 1%): C₁₁ = 230, C₁₂ = 17.4, C₄₄ = 18.3.", "A polycrystal, by Hill's mean: bulk modulus 88.4 GPa, shear modulus 40.5 GPa, Young's modulus 105 GPa, Poisson's ratio 0.30. The crystal is so anisotropic that the mean is only a rough guide, since Reuss's and Voigt's bounds put the shear modulus between 27.4 and 53.6 GPa."]}, "run_times": {"this_calculation": ["The learned potential PET-OMat, finite-difference Hessian to precondition DFT's relaxation, 2 runs (4 atoms): 1 to 2 s each on 4 vCPUs (Intel Xeon).", "VASP, vdW-DF2 relaxation in a fixed cell for the elastic constants, 2 runs (4 atoms, 256 k-points, 1 step): 31 to 34 s each on 16 vCPUs (AMD EPYC).", "Together these used 18 vCPU-minutes."]}}